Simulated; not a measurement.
{"series": "Responses to fields and strains: ZrO2 with n uncompensated anion vacancies, in a cell of 32 formula units, as a (111) film at +2% strain", "what_changes": "the number n", "about": "These values are gathered from the members' own records, and the series may have further members that aren't given here. A pair of members is compared in the methods that have both. The methods disagree on it if two put it in opposite orders, each by more than any stated margin, and it's otherwise too close to tell if one is within that margin. Signs are counted likewise. A percentage is null where the mean size is within the margin. Agreement between methods doesn't show that they're right.", "quantities": [{"quantity": "the polar phase's static permittivity normal to the film", "methods_and_checks": ["DFT, for one domain at 0 K, from structures that the learned potential PET-MAD proposed. Each functional has its own relaxations. Against measurements, the static permittivity of stress-free cells in r²SCAN+rVV10 had errors of −31 to +145% (8 values) in HfO2 and its alloys and −11 to +27% (6 values) in ZrO2 and its alloys."], "members": [{"member": "n = 0 (Zr32O64)", "r²SCAN+rVV10": 26.5, "r²SCAN": 27.6, "PBEsol": 27.9, "LDA": 25.9}, {"member": "n = 1 (Zr32O63)", "r²SCAN+rVV10": 26.5, "r²SCAN": 27.5, "PBEsol": 27.9, "LDA": 26.0}, {"member": "n = 2 (Zr32O62)", "r²SCAN+rVV10": 26.3, "r²SCAN": 27.2, "PBEsol": 27.6, "LDA": 25.9}], "agreement": {"margin": 0.3, "all methods": {"on_each_member's_sign": {"agree": 3, "disagree": 0}, "on_each_pair's_order": {"agree": 0, "disagree": 0, "too_close_to_tell": 3}}, "r²SCAN against r²SCAN+rVV10": {"on_each_member's_sign": {"agree": 3, "disagree": 0}, "on_each_pair's_order": {"agree": 0, "disagree": 0, "too_close_to_tell": 3}, "mean_difference": 1.0, "mean_absolute_difference_as_percent_of_the_mean_size": 3.8, "mean_absolute_difference_in_changes_between_members_as_percent_of_their_mean_size": null}, "PBEsol against r²SCAN+rVV10": {"on_each_member's_sign": {"agree": 3, "disagree": 0}, "on_each_pair's_order": {"agree": 0, "disagree": 0, "too_close_to_tell": 3}, "mean_difference": 1.37, "mean_absolute_difference_as_percent_of_the_mean_size": 5.2, "mean_absolute_difference_in_changes_between_members_as_percent_of_their_mean_size": null}, "LDA against r²SCAN+rVV10": {"on_each_member's_sign": {"agree": 3, "disagree": 0}, "on_each_pair's_order": {"agree": 0, "disagree": 0, "too_close_to_tell": 3}, "mean_difference": -0.5, "mean_absolute_difference_as_percent_of_the_mean_size": 1.9, "mean_absolute_difference_in_changes_between_members_as_percent_of_their_mean_size": null}}}, {"quantity": "the polar phase's e33, in C/m²", "methods_and_checks": ["DFT, for one domain at 0 K, from structures that the learned potential PET-MAD proposed. Each functional has its own relaxations. Signs are for an axis along the polarisation, as counted from the fluorite structure. This quantity wasn't checked against measurements in HfO2 or ZrO2."], "members": [{"member": "n = 0 (Zr32O64)", "r²SCAN+rVV10": -1.62, "r²SCAN": -1.57, "PBEsol": -1.53, "LDA": -1.61}, {"member": "n = 1 (Zr32O63)", "r²SCAN+rVV10": -1.8, "r²SCAN": -1.74, "PBEsol": -1.7, "LDA": -1.8}, {"member": "n = 2 (Zr32O62)", "r²SCAN+rVV10": -1.93, "r²SCAN": -1.86, "PBEsol": -1.82, "LDA": -1.94}], "agreement": {"margin": 0.015, "all methods": {"on_each_member's_sign": {"agree": 3, "disagree": 0}, "on_each_pair's_order": {"agree": 3, "disagree": 0}}, "r²SCAN against r²SCAN+rVV10": {"on_each_member's_sign": {"agree": 3, "disagree": 0}, "on_each_pair's_order": {"agree": 3, "disagree": 0}, "mean_difference": 0.06, "mean_absolute_difference_as_percent_of_the_mean_size": 3.4, "mean_absolute_difference_in_changes_between_members_as_percent_of_their_mean_size": 6.5}, "PBEsol against r²SCAN+rVV10": {"on_each_member's_sign": {"agree": 3, "disagree": 0}, "on_each_pair's_order": {"agree": 3, "disagree": 0}, "mean_difference": 0.1, "mean_absolute_difference_as_percent_of_the_mean_size": 5.6, "mean_absolute_difference_in_changes_between_members_as_percent_of_their_mean_size": 6.5}, "LDA against r²SCAN+rVV10": {"on_each_member's_sign": {"agree": 3, "disagree": 0}, "on_each_pair's_order": {"agree": 3, "disagree": 0}, "mean_difference": 0.0, "mean_absolute_difference_as_percent_of_the_mean_size": 0.4, "mean_absolute_difference_in_changes_between_members_as_percent_of_their_mean_size": 6.5}}}, {"quantity": "the polar phase's d33 with its plane clamped, in pm/V", "methods_and_checks": ["DFT, for one domain at 0 K, from structures that the learned potential PET-MAD proposed. Each functional has its own relaxations. Signs are for an axis along the polarisation, as counted from the fluorite structure. This quantity wasn't checked against measurements in HfO2 or ZrO2."], "members": [{"member": "n = 0 (Zr32O64)", "r²SCAN+rVV10": -1.13, "r²SCAN": -1.21, "PBEsol": -0.85, "LDA": -0.52}, {"member": "n = 1 (Zr32O63)", "r²SCAN+rVV10": -0.95, "r²SCAN": -0.91, "PBEsol": -0.71, "LDA": -0.49}, {"member": "n = 2 (Zr32O62)", "r²SCAN+rVV10": -0.93, "r²SCAN": -0.9, "PBEsol": -0.72, "LDA": -0.53}], "agreement": {"margin": 0.05, "all methods": {"on_each_member's_sign": {"agree": 3, "disagree": 0}, "on_each_pair's_order": {"agree": 0, "disagree": 0, "too_close_to_tell": 3}}, "r²SCAN against r²SCAN+rVV10": {"on_each_member's_sign": {"agree": 3, "disagree": 0}, "on_each_pair's_order": {"agree": 2, "disagree": 0, "too_close_to_tell": 1}, "mean_difference": -0.00333, "mean_absolute_difference_as_percent_of_the_mean_size": 5.0, "mean_absolute_difference_in_changes_between_members_as_percent_of_their_mean_size": 60.0}, "PBEsol against r²SCAN+rVV10": {"on_each_member's_sign": {"agree": 3, "disagree": 0}, "on_each_pair's_order": {"agree": 2, "disagree": 0, "too_close_to_tell": 1}, "mean_difference": 0.243, "mean_absolute_difference_as_percent_of_the_mean_size": 24.3, "mean_absolute_difference_in_changes_between_members_as_percent_of_their_mean_size": 35.0}, "LDA against r²SCAN+rVV10": {"on_each_member's_sign": {"agree": 3, "disagree": 0}, "on_each_pair's_order": {"agree": 0, "disagree": 0, "too_close_to_tell": 3}, "mean_difference": 0.49, "mean_absolute_difference_as_percent_of_the_mean_size": 48.8, "mean_absolute_difference_in_changes_between_members_as_percent_of_their_mean_size": 105.0}}}, {"quantity": "the tetragonal phase's static permittivity normal to the film, with its fourfold axis at about 55° to the film's normal", "methods_and_checks": ["DFT, for one domain at 0 K, from structures that the learned potential PET-MAD proposed. Each functional has its own relaxations. Against measurements, the static permittivity of stress-free cells in r²SCAN+rVV10 had errors of −31 to +145% (8 values) in HfO2 and its alloys and −11 to +27% (6 values) in ZrO2 and its alloys."], "members": [{"member": "n = 0 (Zr32O64)", "r²SCAN+rVV10": 32.8, "r²SCAN": 33.8, "PBEsol": 34.2, "LDA": 31.1}, {"member": "n = 1 (Zr32O63)", "note": "In r²SCAN the tetragonal cell has distorted with the cell's own period, and only 43% of the Hf and Zr that could have eight bonds keep them. That can halve its permittivity. The other methods are in a less distorted form.", "r²SCAN+rVV10": 31.8, "r²SCAN": 30.1, "PBEsol": 33.3, "LDA": 30.9}, {"member": "n = 2 (Zr32O62)", "note": "In r²SCAN and PBEsol the tetragonal cell has distorted with the cell's own period, and only 42 to 46% of the Hf and Zr that could have eight bonds keep them. That can halve its permittivity. The other methods are in a less distorted form. The tetragonal phase's atoms moved further after its cell was relaxed, which leaves a stress of 0.4 GPa in PBEsol.", "r²SCAN+rVV10": 31.9, "r²SCAN": 31.7, "PBEsol": 30.8, "LDA": 31.0}], "agreement": {"margin": 0.3, "all methods": {"on_each_member's_sign": {"agree": 3, "disagree": 0}, "on_each_pair's_order": {"agree": 0, "disagree": 1, "too_close_to_tell": 2}}, "r²SCAN against r²SCAN+rVV10": {"on_each_member's_sign": {"agree": 3, "disagree": 0}, "on_each_pair's_order": {"agree": 2, "disagree": 0, "too_close_to_tell": 1}, "mean_difference": -0.3, "mean_absolute_difference_as_percent_of_the_mean_size": 3.0, "mean_absolute_difference_in_changes_between_members_as_percent_of_their_mean_size": 270.0}, "PBEsol against r²SCAN+rVV10": {"on_each_member's_sign": {"agree": 3, "disagree": 0}, "on_each_pair's_order": {"agree": 2, "disagree": 0, "too_close_to_tell": 1}, "mean_difference": 0.6, "mean_absolute_difference_as_percent_of_the_mean_size": 4.1, "mean_absolute_difference_in_changes_between_members_as_percent_of_their_mean_size": 260.0}, "LDA against r²SCAN+rVV10": {"on_each_member's_sign": {"agree": 3, "disagree": 0}, "on_each_pair's_order": {"agree": 0, "disagree": 0, "too_close_to_tell": 3}, "mean_difference": -1.17, "mean_absolute_difference_as_percent_of_the_mean_size": 3.6, "mean_absolute_difference_in_changes_between_members_as_percent_of_their_mean_size": 80.0}}}, {"quantity": "the monoclinic phase's static permittivity normal to the film, with its long axis (when stress-free) at about 55° to the film's normal, its twofold axis at about 55° to the film's normal and the normal within its obtuse angle", "methods_and_checks": ["DFT, for one domain at 0 K, from structures that the learned potential PET-MAD proposed. Each functional has its own relaxations. Against measurements, the static permittivity of stress-free cells in r²SCAN+rVV10 had errors of −31 to +145% (8 values) in HfO2 and its alloys and −11 to +27% (6 values) in ZrO2 and its alloys."], "members": [{"member": "n = 0 (Zr32O64)", "r²SCAN+rVV10": 22.0, "r²SCAN": 22.4, "PBEsol": 22.8, "LDA": 21.4}, {"member": "n = 1 (Zr32O63)", "r²SCAN+rVV10": 22.1, "r²SCAN": 22.5, "PBEsol": 22.9, "LDA": 21.5}, {"member": "n = 2 (Zr32O62)", "r²SCAN+rVV10": 22.1, "r²SCAN": 22.4, "PBEsol": 23.0, "LDA": 21.8}], "agreement": {"margin": 0.2, "all methods": {"on_each_member's_sign": {"agree": 3, "disagree": 0}, "on_each_pair's_order": {"agree": 0, "disagree": 0, "too_close_to_tell": 3}}, "r²SCAN against r²SCAN+rVV10": {"on_each_member's_sign": {"agree": 3, "disagree": 0}, "on_each_pair's_order": {"agree": 0, "disagree": 0, "too_close_to_tell": 3}, "mean_difference": 0.367, "mean_absolute_difference_as_percent_of_the_mean_size": 1.7, "mean_absolute_difference_in_changes_between_members_as_percent_of_their_mean_size": null}, "PBEsol against r²SCAN+rVV10": {"on_each_member's_sign": {"agree": 3, "disagree": 0}, "on_each_pair's_order": {"agree": 0, "disagree": 0, "too_close_to_tell": 3}, "mean_difference": 0.833, "mean_absolute_difference_as_percent_of_the_mean_size": 3.8, "mean_absolute_difference_in_changes_between_members_as_percent_of_their_mean_size": null}, "LDA against r²SCAN+rVV10": {"on_each_member's_sign": {"agree": 3, "disagree": 0}, "on_each_pair's_order": {"agree": 0, "disagree": 0, "too_close_to_tell": 3}, "mean_difference": -0.5, "mean_absolute_difference_as_percent_of_the_mean_size": 2.3, "mean_absolute_difference_in_changes_between_members_as_percent_of_their_mean_size": null}}}]}